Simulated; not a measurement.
{"material": "amorphous Si₃₁Al₂₃Sr₂₃Zr₂₃ oxynitride with 44% N", "nominal_atomic_percent": {"Al": 9.76, "N": 25.33, "O": 32.24, "Si": 13.15, "Sr": 9.76, "Zr": 9.76}, "how_its_cells_were_made": "The learned potential PET-MAD-S 1.6 cooled 6 melts of about 100 atoms (starting temperature 3800 to 4500 K) at 84 to 99 K/ps, with its pressure corrected to DFT's, to 45% of their starting temperature, and then to 300 K in a few ps. VASP, in r²SCAN+rVV10 without spin, then relaxed each glass's atoms and volume at 0 K. Springs kept the hot anions from pairing. So fast a quench leaves more disorder than a real glass has, and the composition may really crystallise or unmix.", "cell": "Number 2 of 6. One cell's values scatter about the glass's.", "atoms_in_the_cell": {"Al": 10, "N": 26, "O": 34, "Si": 14, "Sr": 10, "Zr": 10}, "structure": {"method": "A learned potential's quench, last relaxed in r²SCAN+rVV10 by our DFT code.", "cubic_cell_side_angstrom": 11.242, "positions_angstrom": {"Al": [[5.94, 0.53, 5.98], [1.73, 9.9, 11.21], [4.65, 8.31, 8.31], [6.74, 8.28, 10.45], [10.73, 10.49, 7.51], [1.41, 8.93, 3.2], [0.76, 1.37, 3.72], [4.01, 4.99, 0.94], [3.94, 5.38, 9.34], [8.81, 3.63, 9.41]], "N": [[3.03, 4.46, 10.77], [9.54, 9.76, 1.13], [3.52, 4.7, 2.71], [3.24, 10.84, 11.01], [0.58, 5.7, 9.34], [7.19, 6.86, 0.29], [9.72, 7.13, 10.38], [0.55, 3.52, 6.82], [1.93, 7.06, 3.43], [2.67, 9.57, 4.41], [8.36, 1.1, 0.46], [4.67, 7.25, 3.79], [10.78, 8.63, 3.36], [0.29, 2.81, 0.35], [3.37, 7.09, 8.83], [5.89, 0.44, 10.2], [9.62, 6.18, 1.86], [1.26, 4.57, 4.41], [10.55, 6.29, 4.63], [9.82, 10.91, 9.06], [1.83, 6.57, 6.17], [10.41, 2.77, 9.13], [8.34, 4.61, 11.03], [10.51, 2.37, 4.02], [5.85, 5.11, 9.52], [6.43, 4.87, 6.55]], "O": [[4.21, 0.27, 5.79], [9.02, 5.22, 8.47], [6.67, 11.22, 4.54], [7.96, 7.49, 6.65], [7.94, 9.52, 10.14], [5.75, 4.74, 1.0], [1.84, 9.04, 1.5], [0.39, 11.04, 2.89], [9.73, 9.85, 6.19], [5.27, 9.1, 10.92], [3.66, 6.76, 1.26], [8.74, 3.36, 6.12], [4.75, 8.41, 6.55], [10.48, 7.29, 7.76], [6.32, 2.27, 5.99], [0.93, 8.59, 10.21], [8.99, 11.04, 3.07], [1.83, 0.79, 5.01], [11.13, 0.9, 7.02], [1.56, 1.99, 8.81], [3.48, 4.24, 8.04], [6.72, 10.79, 1.5], [8.42, 7.62, 3.98], [6.89, 11.13, 7.31], [3.8, 0.38, 3.1], [1.97, 2.44, 2.92], [6.25, 7.79, 8.8], [4.33, 10.02, 8.66], [0.34, 10.96, 11.09], [3.44, 3.36, 5.04], [0.95, 9.46, 7.61], [7.25, 3.82, 4.02], [7.75, 2.26, 9.03], [5.59, 1.97, 1.19]], "Si": [[8.84, 6.28, 0.33], [9.83, 7.15, 3.25], [6.53, 0.93, 0.46], [3.47, 6.45, 2.88], [7.19, 3.67, 5.66], [4.64, 10.46, 10.21], [1.04, 6.21, 4.63], [0.18, 2.26, 7.88], [10.24, 6.24, 9.03], [6.67, 5.25, 11.0], [8.36, 10.93, 1.51], [2.54, 3.73, 3.7], [10.32, 10.09, 2.63], [3.15, 11.21, 4.52]], "Sr": [[6.73, 5.95, 2.99], [2.5, 0.08, 7.57], [1.1, 6.74, 0.63], [9.45, 3.44, 1.91], [5.41, 2.18, 3.54], [5.51, 2.88, 8.35], [4.36, 9.46, 1.92], [6.64, 8.89, 5.11], [8.91, 0.86, 5.31], [3.04, 1.74, 0.88]], "Zr": [[1.19, 3.74, 10.02], [10.54, 3.91, 5.23], [1.46, 7.53, 8.38], [10.47, 1.31, 10.71], [7.73, 0.15, 9.06], [9.69, 7.88, 5.96], [2.34, 4.42, 6.45], [3.37, 7.87, 5.28], [7.11, 6.06, 7.9], [10.04, 9.32, 10.41]]}}, "density": {"method": "The volume that VASP's r²SCAN+rVV10 gave after the learned potential's quench.", "known_error": "It was 4% from the measured density (root mean square) in 45 oxide glasses and dense films.", "g_per_cm3": 3.93}, "thermal_conductivity": {"method": "Calculated by the harmonic theory of Allen and Feldman, in r²SCAN+rVV10 without spin, by our plane-wave PAW DFT code. That relaxed the cell's atoms again at its volume, to 0.003 eV/Å, and found its force constants by perturbation theory, at 500 eV and Γ. They were interpolated to 4×4×4 wavevectors, with the long-ranged forces of the Born charges. A mode's diffusivity sums its couplings to the others by the heat flux, and we gave that sum's delta function a Gaussian's standard deviation of 1.3 meV, which is four spacings of the lower half of the modes. The modes have Bose–Einstein statistics, and the structure is frozen at every temperature. Anharmonicity, the long free paths of sound waves, any electrons' heat and a film's interfaces are left out.", "known_error": "It usually reads low, and it failed its check on films. For about 55 bulk oxide glasses at room temperature, it gave a median 0.8 of the measured value, and 0.65 to 1.1 for eight in ten. About a quarter of those were measured as diffusivities, which we multiplied by our own heat capacities. For 19 oxide and nitride films the median was 0.8 too, but that range was 0.5 to 1.6, and it predicted the changes between one laboratory's films no better than assuming none. In–Zn and In–Ga–Zn oxides read 0.45 to 0.75, and no oxide of Hf or Zr could be checked. Other temperatures are nearly unchecked, and the cold values can be much lower still, as Si₃N₄'s was at 100 K.", "at_300_k_w_per_m_k": 0.748, "along_x_y_and_z_at_300_k_w_per_m_k": [0.778, 0.789, 0.678], "by_temperature_w_per_m_k": {"100 K": 0.39, "150 K": 0.528, "200 K": 0.625, "250 K": 0.695, "300 K": 0.748, "400 K": 0.818, "500 K": 0.86, "600 K": 0.886}}, "dielectric_response": {"method": "Perturbation theory in r²SCAN+rVV10 by our DFT code, on a shifted 2×2×2 mesh, with the ions' part from the harmonic modes at Γ. One soft mode can dominate that part in a cell.", "known_error": "These weren't themselves checked against measurements. In 356 oxide cells both constants were a median 2% above those of a method in VASP, whose static constant erred by about 25% against measured oxides. That one was 1.6 to 1.8 times too high for five of nine films with much La or Zr, and only 0.4 to 0.6 of the four highest measured constants, those of Nb₂O₅, SrTa₂O₆, LaLuO₃ and a bismuth borate.", "electronic_dielectric_constant": 3.82, "static_dielectric_constant": 12.1, "mean_born_charges_e": {"Al": 2.79, "N": -2.49, "O": -2.13, "Si": 2.98, "Sr": 2.57, "Zr": 4.17}}, "run_times": ["r²SCAN+rVV10 relaxation, perturbation theory with a field and Allen–Feldman sums in our DFT code (104 atoms): 499 s on 16 vCPUs (AMD EPYC)."]}